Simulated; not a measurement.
{"material": "Si₀.₅Ge₀.₅/Si₀.₂₅Ge₀.₆₈₇₅Sn₀.₀₆₂₅ on Si₀.₂₅Ge₀.₇₅(001)", "family": "junctions of silicon, germanium and tin", "design": {"substrate": "Si0.25Ge0.75", "face": "001", "first": "Si0.5Ge0.5", "second": "Si0.25Ge0.6875Sn0.0625"}, "junction": "Si₀.₅Ge₀.₅/Si₀.₂₅Ge₀.₆₈₇₅Sn₀.₀₆₂₅ on Si₀.₂₅Ge₀.₇₅(001)", "substrate": "Si0.25Ge0.75", "face": "001", "method": "VASP. Each layer is strained to the substrate's lattice and relaxed in r²SCAN+rVV10. Its band edges are HSE06's, plus the shift that spin–orbit coupling gives the valence edge in r²SCAN. A superlattice of the two, relaxed in r²SCAN, lines them up. An alloy's conduction edge is the centre of its lowest unfolded valley. Its valence edge comes from the centre of its cell's three top levels, split again by the standard three-band formula, with its parents' calculated splitting under this strain and the cell's own strength of spin–orbit coupling.", "check_against_measurements": {"summary": "Against 19 measured junctions on (001), the barrier for holes missed by 0.10 eV on average, which passed narrowly. Most were measured by only one laboratory each, 17 have pure silicon as one side, and only three differ in tin, by up to 10%. The four barriers for electrons all join silicon to alloys with at most 35% germanium, so those in germanium-rich or tin alloys are unchecked, as are junctions of germanium with its tin alloys, the (110) face and the gaps.", "properties": {"barrier for holes": {"bar": "met", "least_change_taken_as_resolved": "0.2 eV"}, "barrier for electrons": {"bar": "missed, with only four measured junctions against the six needed, though those were 0.05 eV off on average", "least_change_taken_as_resolved": "0.2 eV"}}}, "limits": "The atoms are at rest and the interfaces abrupt. Each layer is taken as coherent and uniform, whether or not it could be grown so. This method's gaps are mostly too small, by up to about 0.3 eV in cubic III–V compounds, 0.5 in cubic II–VI ones and 0.9 in ZnO, so it can close a narrow gap that is really open. Against the centre of the top levels in cells of 256 atoms, in r²SCAN without spin–orbit coupling, an alloy's valence edge was mostly within 0.04 eV, but up to 0.12 too low in alloys of very unlike anions, whose highest, partly localised level lay up to 0.18 above it. The small cell also mixes the valleys, so the conduction edge can lie 0.3 eV above the cell's lowest level, and is then uncertain by about 0.1.", "definition": "A barrier is the step in energy that a carrier meets in passing from the first layer into the second, as the mean of the superlattice's two interfaces. For electrons it is the second layer's conduction edge less the first's, and for holes the first layer's valence edge less the second's.", "barriers_eV": {"HSE06": {"electrons": 0.244, "holes": -0.256}, "HSE06 with spin–orbit coupling": {"electrons": 0.244, "holes": -0.32}}, "alignment_as_calculated": "of type II, with electrons in the first layer and holes in the second, whose edges lie 0.51 eV apart", "first_layer": {"material": "Si0.5Ge0.5", "cell": "one special quasirandom structure of 32 atoms", "unstrained_a_by_Vegards_law_A": 5.541, "mean_strain_in_plane_percent": 0.99, "strain_along_growth_axis_percent": -0.98, "mean_tensile_stress_in_plane_GPa": 1.8, "mean_bond_lengths_A": {"Ge–Ge": 2.449, "Si–Ge": 2.407, "Si–Si": 2.369}, "band_gap_eV": {"HSE06": 0.855, "HSE06 with spin–orbit coupling": 0.826}, "HSE06_valleys_above_conduction_edge_eV": {"Δ": [0.21, 0.21, 0.0], "X": [0.35, 0.35, 0.14], "L": [0.48, 0.48, 0.48, 0.48], "Γ": [1.44]}, "splitting_of_top_two_valence_bands_from_its_parents_under_this_strain_eV": 0.101, "small_cells_own_highest_level_above_the_valence_edge_eV": -0.004, "structure_before_relaxing": {"cell_A": [[7.914, 0.0, 0.0], [0.0, 7.914, 0.0], [0.0, 0.0, 10.98]], "symbols": ["Ge", "Si", "Ge", "Ge", "Ge", "Ge", "Si", "Ge", "Si", "Si", "Si", "Ge", "Si", "Ge", "Ge", "Ge", "Ge", "Si", "Si", "Si", "Ge", "Ge", "Ge", "Si", "Si", "Si", "Ge", "Si", "Si", "Ge", "Si", "Si"], "positions_A": [[0.0, 0.0, 0.686], [1.978, 0.0, 2.059], [1.978, 1.978, 3.431], [0.0, 1.978, 4.804], [0.0, 0.0, 6.176], [1.978, 0.0, 7.548], [1.978, 1.978, 8.921], [0.0, 1.978, 10.293], [0.0, 3.957, 0.686], [1.978, 3.957, 2.059], [1.978, 5.935, 3.431], [0.0, 5.935, 4.804], [0.0, 3.957, 6.176], [1.978, 3.957, 7.548], [1.978, 5.935, 8.921], [0.0, 5.935, 10.293], [3.957, 0.0, 0.686], [5.935, 0.0, 2.059], [5.935, 1.978, 3.431], [3.957, 1.978, 4.804], [3.957, 0.0, 6.176], [5.935, 0.0, 7.548], [5.935, 1.978, 8.921], [3.957, 1.978, 10.293], [3.957, 3.957, 0.686], [5.935, 3.957, 2.059], [5.935, 5.935, 3.431], [3.957, 5.935, 4.804], [3.957, 3.957, 6.176], [5.935, 3.957, 7.548], [5.935, 5.935, 8.921], [3.957, 5.935, 10.293]]}, "structure_after_relaxing": {"cell_A": [[7.914, 0.0, 0.0], [0.0, 7.914, 0.0], [0.0, 0.0, 10.974]], "symbols": ["Ge", "Si", "Ge", "Ge", "Ge", "Ge", "Si", "Ge", "Si", "Si", "Si", "Ge", "Si", "Ge", "Ge", "Ge", "Ge", "Si", "Si", "Si", "Ge", "Ge", "Ge", "Si", "Si", "Si", "Ge", "Si", "Si", "Ge", "Si", "Si"], "positions_A": [[0.0, 0.0, 0.743], [1.995, -0.028, 2.084], [2.008, 1.993, 3.402], [-0.031, 2.008, 4.78], [0.0, -0.0, 6.177], [1.996, 0.03, 7.574], [2.009, 1.996, 8.943], [0.031, 2.009, 10.312], [0.0, 3.957, 0.738], [1.992, 3.985, 2.031], [2.009, 5.921, 3.402], [0.031, 5.905, 4.78], [0.0, 3.957, 6.172], [1.993, 3.926, 7.515], [2.008, 5.919, 8.943], [-0.031, 5.905, 10.312], [3.957, 0.0, 0.685], [5.919, 0.028, 2.084], [5.905, 1.993, 3.402], [3.985, 2.008, 4.777], [3.957, 0.0, 6.118], [5.918, -0.03, 7.574], [5.906, 1.995, 8.943], [3.929, 2.009, 10.31], [3.957, 3.957, 0.685], [5.922, 3.929, 2.031], [5.906, 5.921, 3.402], [3.929, 5.906, 4.777], [3.957, 3.957, 6.118], [5.921, 3.988, 7.515], [5.905, 5.918, 8.943], [3.985, 5.905, 10.31]]}}, "second_layer": {"material": "Si0.25Ge0.6875Sn0.0625", "cell": "one special quasirandom structure of 32 atoms", "unstrained_a_by_Vegards_law_A": 5.651, "mean_strain_in_plane_percent": -0.97, "strain_along_growth_axis_percent": 0.65, "mean_tensile_stress_in_plane_GPa": -1.4, "mean_bond_lengths_A": {"Ge–Ge": 2.441, "Ge–Sn": 2.551, "Si–Ge": 2.406, "Si–Si": 2.368, "Si–Sn": 2.533}, "band_gap_eV": {"HSE06": 0.843, "HSE06 with spin–orbit coupling": 0.749}, "HSE06_valleys_above_conduction_edge_eV": {"Δ": [0.0, 0.01, 0.12], "L": [0.15, 0.11, 0.09, 0.09], "X": [0.09, 0.13, 0.2], "Γ": [0.55]}, "splitting_of_top_two_valence_bands_from_its_parents_under_this_strain_eV": 0.078, "small_cells_own_highest_level_above_the_valence_edge_eV": 0.007, "structure_before_relaxing": {"cell_A": [[7.914, 0.0, 0.0], [0.0, 7.914, 0.0], [0.0, 0.0, 11.406]], "symbols": ["Ge", "Ge", "Ge", "Ge", "Ge", "Ge", "Ge", "Ge", "Si", "Ge", "Ge", "Ge", "Ge", "Ge", "Si", "Ge", "Si", "Si", "Ge", "Si", "Ge", "Ge", "Sn", "Si", "Si", "Ge", "Si", "Sn", "Ge", "Ge", "Ge", "Ge"], "positions_A": [[0.0, 0.0, 0.713], [1.978, 0.0, 2.139], [1.978, 1.978, 3.564], [0.0, 1.978, 4.99], [0.0, 0.0, 6.416], [1.978, 0.0, 7.842], [1.978, 1.978, 9.268], [0.0, 1.978, 10.693], [0.0, 3.957, 0.713], [1.978, 3.957, 2.139], [1.978, 5.935, 3.564], [0.0, 5.935, 4.99], [0.0, 3.957, 6.416], [1.978, 3.957, 7.842], [1.978, 5.935, 9.268], [0.0, 5.935, 10.693], [3.957, 0.0, 0.713], [5.935, 0.0, 2.139], [5.935, 1.978, 3.564], [3.957, 1.978, 4.99], [3.957, 0.0, 6.416], [5.935, 0.0, 7.842], [5.935, 1.978, 9.268], [3.957, 1.978, 10.693], [3.957, 3.957, 0.713], [5.935, 3.957, 2.139], [5.935, 5.935, 3.564], [3.957, 5.935, 4.99], [3.957, 3.957, 6.416], [5.935, 3.957, 7.842], [5.935, 5.935, 9.268], [3.957, 5.935, 10.693]]}, "structure_after_relaxing": {"cell_A": [[7.914, 0.0, 0.0], [0.0, 7.914, 0.0], [0.0, 0.0, 11.376]], "symbols": ["Ge", "Ge", "Ge", "Ge", "Ge", "Ge", "Ge", "Ge", "Si", "Ge", "Ge", "Ge", "Ge", "Ge", "Si", "Ge", "Si", "Si", "Ge", "Si", "Ge", "Ge", "Sn", "Si", "Si", "Ge", "Si", "Sn", "Ge", "Ge", "Ge", "Ge"], "positions_A": [[-0.012, -0.001, 0.738], [1.998, 0.007, 2.112], [2.009, 1.983, 3.563], [0.001, 1.975, 4.965], [0.019, -0.019, 6.378], [1.971, -0.01, 7.879], [1.998, 1.979, 9.318], [0.082, 2.003, 10.774], [0.016, 3.959, 0.716], [1.971, 3.949, 2.086], [1.899, 5.93, 3.454], [-0.018, 5.941, 4.904], [0.014, 3.978, 6.371], [1.975, 3.968, 7.872], [1.987, 5.936, 9.266], [0.022, 5.913, 10.667], [3.966, 0.002, 0.737], [5.919, -0.005, 2.105], [5.905, 1.955, 3.543], [3.955, 1.979, 4.981], [3.937, 0.089, 6.432], [5.945, -0.062, 7.774], [5.922, 1.982, 9.306], [3.878, 1.974, 10.803], [3.942, 3.953, 0.713], [5.944, 3.962, 2.08], [6.013, 5.957, 3.424], [3.972, 5.937, 4.92], [3.94, 3.869, 6.425], [5.941, 4.018, 7.767], [5.925, 5.93, 9.245], [3.933, 5.938, 10.692]]}}, "superlattice_before_relaxing": {"cell_A": [[7.914, 0.0, 0.0], [0.0, 7.914, 0.0], [0.0, 0.0, 33.524]], "symbols": ["Ge", "Si", "Ge", "Ge", "Ge", "Ge", "Si", "Ge", "Si", "Si", "Si", "Ge", "Si", "Ge", "Ge", "Ge", "Ge", "Si", "Si", "Si", "Ge", "Ge", "Ge", "Si", "Si", "Si", "Ge", "Si", "Si", "Ge", "Si", "Si", "Ge", "Si", "Ge", "Ge", "Si", "Si", "Si", "Ge", "Ge", "Si", "Si", "Si", "Si", "Si", "Ge", "Si", "Ge", "Ge", "Ge", "Ge", "Ge", "Ge", "Ge", "Ge", "Si", "Ge", "Ge", "Ge", "Ge", "Ge", "Si", "Ge", "Si", "Si", "Ge", "Si", "Ge", "Ge", "Sn", "Si", "Si", "Ge", "Si", "Sn", "Ge", "Ge", "Ge", "Ge", "Ge", "Ge", "Ge", "Ge", "Si", "Ge", "Ge", "Ge", "Si", "Si", "Ge", "Si", "Si", "Ge", "Si", "Sn"], "positions_A": [[0.0, 0.0, 0.743], [1.995, 7.886, 2.084], [2.008, 1.993, 3.402], [7.883, 2.008, 4.78], [0.0, 0.0, 6.177], [1.996, 0.03, 7.574], [2.009, 1.996, 8.943], [0.031, 2.009, 10.312], [0.0, 3.957, 0.738], [1.992, 3.985, 2.031], [2.009, 5.921, 3.402], [0.031, 5.905, 4.78], [0.0, 3.957, 6.172], [1.993, 3.926, 7.515], [2.008, 5.919, 8.943], [7.883, 5.905, 10.312], [3.957, 0.0, 0.685], [5.919, 0.028, 2.084], [5.905, 1.993, 3.402], [3.985, 2.008, 4.777], [3.957, 0.0, 6.118], [5.918, 7.884, 7.574], [5.906, 1.995, 8.943], [3.929, 2.009, 10.31], [3.957, 3.957, 0.685], [5.922, 3.929, 2.031], [5.906, 5.921, 3.402], [3.929, 5.906, 4.777], [3.957, 3.957, 6.118], [5.921, 3.988, 7.515], [5.905, 5.918, 8.943], [3.985, 5.905, 10.31], [0.0, 0.0, 11.717], [1.995, 7.886, 13.057], [2.008, 1.993, 14.376], [7.883, 2.008, 15.753], [0.0, 3.957, 11.712], [1.992, 3.985, 13.005], [2.009, 5.921, 14.376], [0.031, 5.905, 15.753], [3.957, 0.0, 11.659], [5.919, 0.028, 13.057], [5.905, 1.993, 14.376], [3.985, 2.008, 15.75], [3.957, 3.957, 11.659], [5.922, 3.929, 13.005], [5.906, 5.921, 14.376], [3.929, 5.906, 15.75], [7.902, 7.913, 17.199], [1.998, 0.007, 18.573], [2.009, 1.983, 20.024], [0.001, 1.975, 21.426], [0.019, 7.895, 22.839], [1.971, 7.904, 24.34], [1.998, 1.979, 25.779], [0.082, 2.003, 27.235], [0.016, 3.959, 17.177], [1.971, 3.949, 18.547], [1.899, 5.93, 19.915], [7.896, 5.941, 21.364], [0.014, 3.978, 22.832], [1.975, 3.968, 24.332], [1.987, 5.936, 25.727], [0.022, 5.913, 27.128], [3.966, 0.002, 17.197], [5.919, 7.909, 18.565], [5.905, 1.955, 20.004], [3.955, 1.979, 21.442], [3.937, 0.089, 22.893], [5.945, 7.852, 24.235], [5.922, 1.982, 25.767], [3.878, 1.974, 27.264], [3.942, 3.953, 17.174], [5.944, 3.962, 18.54], [6.013, 5.957, 19.885], [3.972, 5.937, 21.381], [3.94, 3.869, 22.885], [5.941, 4.018, 24.228], [5.925, 5.93, 25.706], [3.933, 5.938, 27.153], [7.902, 7.913, 28.575], [1.998, 0.007, 29.949], [2.009, 1.983, 31.399], [0.001, 1.975, 32.801], [0.016, 3.959, 28.552], [1.971, 3.949, 29.923], [1.899, 5.93, 31.29], [7.896, 5.941, 32.74], [3.966, 0.002, 28.573], [5.919, 7.909, 29.941], [5.905, 1.955, 31.38], [3.955, 1.979, 32.818], [3.942, 3.953, 28.55], [5.944, 3.962, 29.916], [6.013, 5.957, 31.26], [3.972, 5.937, 32.757]]}, "superlattice_after_relaxing": {"cell_A": [[7.914, 0.0, 0.0], [0.0, 7.914, 0.0], [0.0, 0.0, 33.524]], "symbols": ["Ge", "Si", "Ge", "Ge", "Ge", "Ge", "Si", "Ge", "Si", "Si", "Si", "Ge", "Si", "Ge", "Ge", "Ge", "Ge", "Si", "Si", "Si", "Ge", "Ge", "Ge", "Si", "Si", "Si", "Ge", "Si", "Si", "Ge", "Si", "Si", "Ge", "Si", "Ge", "Ge", "Si", "Si", "Si", "Ge", "Ge", "Si", "Si", "Si", "Si", "Si", "Ge", "Si", "Ge", "Ge", "Ge", "Ge", "Ge", "Ge", "Ge", "Ge", "Si", "Ge", "Ge", "Ge", "Ge", "Ge", "Si", "Ge", "Si", "Si", "Ge", "Si", "Ge", "Ge", "Sn", "Si", "Si", "Ge", "Si", "Sn", "Ge", "Ge", "Ge", "Ge", "Ge", "Ge", "Ge", "Ge", "Si", "Ge", "Ge", "Ge", "Si", "Si", "Ge", "Si", "Si", "Ge", "Si", "Sn"], "positions_A": [[-0.016, 0.001, 0.691], [1.968, 7.908, 2.071], [1.968, 1.995, 3.417], [7.881, 2.008, 4.83], [0.001, -0.016, 6.194], [1.998, 0.026, 7.588], [2.009, 1.997, 8.956], [0.033, 2.012, 10.335], [-0.023, 3.956, 0.666], [1.964, 3.959, 2.003], [2.005, 5.916, 3.365], [0.033, 5.901, 4.767], [0.0, 3.968, 6.19], [1.996, 3.93, 7.527], [2.011, 5.917, 8.961], [7.884, 5.901, 10.335], [3.963, 0.121, 0.742], [5.938, 0.048, 2.095], [5.935, 1.992, 3.434], [3.977, 2.009, 4.765], [3.951, -0.002, 6.113], [5.912, 7.877, 7.585], [5.905, 1.997, 8.956], [3.927, 2.01, 10.328], [3.969, 3.837, 0.733], [5.942, 3.903, 2.037], [5.903, 5.918, 3.387], [3.921, 5.902, 4.759], [3.952, 3.957, 6.114], [5.914, 3.993, 7.524], [5.9, 5.916, 8.963], [3.983, 5.903, 10.328], [0.004, -0.001, 11.741], [2.002, 7.881, 13.085], [2.03, 1.984, 14.407], [7.874, 2.008, 15.725], [0.005, 3.958, 11.75], [2.005, 3.991, 13.05], [2.019, 5.93, 14.432], [0.022, 5.909, 15.794], [3.956, -0.005, 11.675], [5.915, 0.023, 13.073], [5.889, 1.989, 14.383], [4.001, 1.98, 15.811], [3.953, 3.961, 11.679], [5.911, 3.932, 13.028], [5.904, 5.923, 14.405], [3.947, 5.933, 15.817], [7.879, 7.953, 17.157], [2.002, 0.043, 18.505], [2.018, 1.979, 20.006], [0.006, 1.974, 21.405], [0.027, 7.892, 22.817], [1.973, 7.904, 24.326], [1.999, 1.978, 25.77], [0.086, 2.002, 27.234], [-0.007, 3.921, 17.144], [1.976, 3.909, 18.487], [1.896, 5.93, 19.826], [7.916, 5.942, 21.33], [0.022, 3.98, 22.81], [1.977, 3.969, 24.321], [1.987, 5.938, 25.715], [0.024, 5.916, 27.118], [4.0, 0.002, 17.152], [5.923, 7.91, 18.556], [5.902, 1.953, 19.995], [3.956, 1.978, 21.433], [3.933, 0.081, 22.871], [5.946, 7.849, 24.215], [5.921, 1.981, 25.757], [3.874, 1.973, 27.263], [3.975, 3.954, 17.138], [5.949, 3.96, 18.538], [6.023, 5.959, 19.872], [3.955, 5.937, 21.335], [3.937, 3.877, 22.863], [5.942, 4.021, 24.209], [5.926, 5.932, 25.695], [3.931, 5.942, 27.144], [7.908, 7.908, 28.581], [1.998, -0.006, 29.976], [2.005, 1.994, 31.395], [-0.008, 2.0, 32.791], [0.02, 3.966, 28.546], [1.97, 3.969, 29.933], [1.9, 5.926, 31.355], [7.854, 5.915, 32.774], [3.96, -0.001, 28.578], [5.917, 7.909, 29.939], [5.904, 1.966, 31.361], [3.959, 2.005, 32.8], [3.935, 3.959, 28.544], [5.942, 3.967, 29.898], [6.008, 5.954, 31.251], [4.008, 5.914, 32.803]]}, "run_times": ["r²SCAN+rVV10 relaxation of a strained layer in VASP, 2 runs (32 atoms): 1,586 to 1,893 s each on 16 vCPUs (AMD EPYC).", "r²SCAN and HSE06 levels of a strained layer in VASP, 2 runs (32 atoms): 1,222 to 2,373 s each on 16 vCPUs (AMD EPYC, Intel Xeon).", "r²SCAN levels of a strained layer, without and with spin–orbit coupling, in VASP, 2 runs (32 atoms): 539 to 858 s each on 16 vCPUs (AMD EPYC).", "r²SCAN relaxation of the superlattice in VASP (96 atoms): 1,491 s on 60 vCPUs (AMD EPYC)."]}